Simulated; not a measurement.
{"formula": "WMoO6", "space_group": "Amm2", "property": "point defect", "of": {"defect": "N on O's site", "site": ["O", "4e", 0.5, 0.2443, 0.3425]}, "method": {"name": "r²SCAN supercell at one k-point, searched from several starting structures in PBEsol, relaxed in VASP, given its energies by single points in our DFT code, corrected for its size, and set against HSE06's band edges", "program": "VASP 6.6.1 for the supercells' structures, with our DFT code for their energies, our DFT code for the band edges and the permittivity, and pydefect 0.10.1 for the correction", "known_error": "Twenty-four acceptors' levels were 0.26 eV from measured ones on average, and mostly too deep; formation energies were 0.5 eV off for Schottky and Frenkel pairs, nearly all in halides, and a like calculation of neutral oxygen vacancies was 0.8 eV off. All those tests but the oxygen vacancies' had VASP's energies for the supercells, and not our DFT code's. The cells weren't relaxed again in our DFT code, which would usually change the energies only slightly. A capture's relaxation and emission peak are more sensitive to that."}, "notes": ["The remaining notes are on the crystal's structure and ground state.", "The gap in r²SCAN is typically 20 to 30% too narrow, by our tests."], "caution": "Some of these results are doubtful; see the notes after them.", "values": {"host_band_gap_eV": 2.73, "stable_charges": null, "transition_levels": [{"charges": "+3/+2", "above_valence_band_eV": null, "below_conduction_band_eV": null}, {"charges": "+2/+1", "above_valence_band_eV": null, "below_conduction_band_eV": null}, {"charges": "+1/-1", "above_valence_band_eV": null, "below_conduction_band_eV": null}], "formation_energy_with_fermi_level_at_valence_band_top_eV": {"+3": null, "+2": null, "+1": null, "0": 4.57, "-1": 5.75}, "formation_energy_with_fermi_level_in_mid_gap_eV": null, "growth_for_these_energies": {"favours_the_defect": "most", "chemical_potentials_from_elements_at_0_K_eV": {"N": -1.03, "O": -1.22}, "in_equilibrium_with": ["the phases into which the crystal would decompose, in its place", "N₂ gas at 1000 K and 1 bar", "solid WO₃ from the Materials Project", "solid Mo₉O₂₆ from the Materials Project"]}, "unpaired_electrons": {"+3": null, "+2": null, "+1": null, "-1": 0}, "capture_of_a_carrier": {"charge_before": 0, "captures": "electron", "zero_phonon_line_eV": 1.55, "relaxation_energy_eV": 0.95, "mean_phonon_energy_meV": 84, "huang_rhys_factor": 11.2, "classical_barrier_to_nonradiative_capture_eV": 0.1, "emission_peak_if_radiative_eV": null, "emission_width_at_300_K_eV": null}}, "structure": {"cell": {"a": 7.364, "b": 5.512, "c": 5.559}, "sites": [["W", "2a", 0, 0, 0], ["Mo", "2b", 0.5, 0, 0.1482], ["O", "4c", 0.2509, 0, 0.0693], ["O", "4d", 0, 0.2455, 0.7965], ["O", "4e", 0.5, 0.2443, 0.3425]], "relaxed_in": "r²SCAN", "starting_structure": "a calculated one from the Materials Project"}, "ground_state": {"method": "r²SCAN", "program": "our DFT code", "energy_above_hull_meV_per_atom": 7, "magnetic_order": "none"}, "notes_on_the_results": {"notes": ["Charges from +3 to −1 were calculated, in a supercell of 64 atoms whose images lie 10.7 Å apart. There, at one mean-value k-point, away from Γ, VASP relaxed 17 defect structures with PBEsol, and then, with r²SCAN, the best at each charge that the defect held. A relaxation stops, often at its first step in the second functional, once it is predicted to gain under 4 meV more in the first or 8 meV in the second, and that gain is counted. One that runs out of steps may have up to 50 meV left. The size correction (after Kumagai and Oba) uses a static permittivity of 9 to 176 by axis. Of three sites it is on the one that is lowest at a charge of −1, by 0.12 and 0.27 eV in PBEsol. Its other charges were started only there, and on another site its levels may differ.", "Aligned by the mean electrostatic potential, HSE06's valence-band top lies 0.66 eV below r²SCAN's, and its conduction-band bottom 0.28 eV above r²SCAN's, whose gap is 1.79 eV with the supercell's settings. These values leave out spin–orbit coupling, which narrows the ground state's gap by 0.07 eV. Unless it is said below, a deep level stays put while those edges move, so its depth changes by that edge's shift.", "The formation energies and levels are from single points in our DFT code with r²SCAN, at the same k-point, on the structures that VASP relaxed: the perfect cell's and the defect's at charges of +3, +2, +1, 0 and −1. The elements' energies are our DFT code's too, as the chemical potentials are. The structures, the spins, the orbitals that decide which states count and the relaxation that follows a capture are VASP's. So are r²SCAN's own gap and band edges above.", "At a charge of −1, it has 1 Mo at 1.69 Å, where O had 1 Mo at 1.73 Å. At a charge of +2, with one unpaired electron and 77% of the atoms' spin on one N and one O, it has 1 O at 1.33 Å, where O had 1 Mo at 1.73 Å (of which 1 Mo is now 2.10 Å away), and lies 0.4 Å off the site, and one O atom has moved 1.0 Å towards the defect's site. At a charge of +3, it has 1 O at 1.23 Å, where O had 1 Mo at 1.73 Å (of which 1 Mo is now 2.37 Å away), and one O atom has moved 1.4 Å towards the defect's site.", "These energies put the crystal 7 meV per atom above its competing phases of other formulas, which is within the functional's error, so it is taken as level with them, which narrows the chemical potentials' range or fixes them.", "At a charge of 0 the defect can capture an electron from the conduction-band bottom, which frees 1.55 eV. The atoms then move, by 1.3 amu^½ Å in mass-weighted distance, and give 0.95 eV to phonons, so the emission peaks at 0.60 eV. Of that relaxation, 0.34 eV is the correction for the cell's size, mostly for the ions' polarisation beyond it. The motion and its forces are only those within the cell. By the forces that set off that motion, the phonons' mean energy is 84 meV, and so the Huang–Rhys factor is 11. That makes the band 0.67 eV wide at half its height in the cold, and 0.69 eV at 300 K. The two states' parabolas cross 0.10 eV up, which is the classical barrier to capture without light. Any error in HSE06's gap passes into these energies. This capture is at the level (0/−1), 1.18 eV above the valence-band top and 1.55 eV below the conduction-band bottom. That isn't among the levels above, since the state at a charge of 0 didn't come out stable. In that state, with one unpaired electron and 43% of the atoms' spin on one N, it has 2 Mo at 1.79 to 2.16 Å, where O had 2 Mo at 1.73 to 2.21 Å. Stiff modes rule the phonons' mean energy, so the Huang–Rhys factor is a lower bound. By these energies so much of what the capture frees goes to phonons that it would hardly give light, so its peak and width are only for information. In our tests in GaN, this method's emission peaks were 0.15 to 0.9 eV too low.", "Where this defect's charge is +3 or +2, an atom has left its site, or a carrier lies some way off, so the defect has no clear centre. The size correction's point charge is then put at whichever of several places, among the defect's parts, makes the correction largest. One point charge describes so extended a defect only roughly, so those energies and their levels are less sure.", "The closed shell at a charge of +1 came out unstable beside a stable open one, from whose structure it wasn't started. So a lower form or spin of it may have been missed, and its energy and levels aren't settled. That charge may be the lowest in mid-gap, so the energy there isn't settled.", "N₂ and O₂ are taken as no richer than at 1000 K and 1 bar, and all else is at 0 K. With the Fermi level near enough to the valence-band top its energy may be below zero, and if so it would form until it had pushed the Fermi level back.", "Its structure at a charge of +1 isn't described here, and may differ by bonds that are broken or made. No charge more positive than +3 was calculated, though it may reach one, so a level may be missing, and the formation energy too high. Only the nearest neighbours are listed, so longer bonds may be left out. In such a compound of Mo and W, HSE06's gap may be too wide as well as too narrow, and the levels' depths err with it. The edges' error also passes into the formation energies of charged states, and of those with a shallow or localised carrier.", "Another form of this crystal is 4 meV per atom lower, so this one may be unstable to a distortion that this supercell can't hold.", "At one or more charges, the potentials at the distant atoms, on which the correction for the supercell's size is aligned, disagree among themselves. So that correction is unusually uncertain there, and the values that it's likeliest to spoil aren't given.", "With two or more holes, this defect may have a lower structure than the search found, since the atoms around it can then bond or move in more ways than were tried. So the values that this is likeliest to change aren't given, and the others are for the structures that were found."]}, "run_times": {"this_property": ["Our DFT code, r²SCAN single point, 7 runs: from 5 s (8 atoms, 72 k-points) to 76 s (64 atoms, 1 k-point, spin-polarised, charged cell) on 4 vCPUs, summing to 5.0 min.", "Our DFT code, HSE06 single point with band energies (8 atoms, 72 k-points, bands at 2 k-points): 24 s on 16 vCPUs (AMD EPYC).", "Our DFT code, r²SCAN single point with band energies (8 atoms, 200 k-points, bands at 4 k-points): 11 s on 4 vCPUs (AMD EPYC).", "Our DFT code, r²SCAN DFPT Γ-point phonons, permittivity and Born charges with their ground state (8 atoms, 128 k-points, further k-points of its own for the field's response): 18 s on 16 vCPUs (AMD EPYC).", "Our DFT code, r²SCAN DFPT Γ-point phonons with their ground state (8 atoms, 512 k-points): 22 s on 16 vCPUs (AMD EPYC).", "pydefect, finite-size charge corrections, 20 runs: 2 to 4 s each on 4 vCPUs (AMD EPYC), summing to 65 s.", "Its runs, timed or not, include those on the perfect crystal, and any on an element, but not those behind its hull of competing phases."]}}